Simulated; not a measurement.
{"formula": "Ga2I3", "space_group": "P2_1/c", "property": "large polarons", "method": {"name": "r²SCAN+rVV10, by Fröhlich's model and Feynman's solution of it, from the band masses, the Born charges and the vibrations at Γ, with the response to a field in r²SCAN", "program": "dft", "known_error": "In our tests on six simple semiconductors and halides, the electrons' coupling lay within 20% of the value that follows from measurements in five (listed by Devreese, arXiv:cond-mat/0004497) and was half of it in CuCl (whose measured phonon we took from memory), and holes, edges of d or f bands and compounds of Pb, Bi or Po weren't tested."}, "notes": ["Spin–orbit coupling is left out. Where an edge is made of the levels of I, other than s levels, it can change that carrier's mass severalfold, and the other values change with the mass.", "Masses are in electron masses, at the polar phonons' energy from each band edge, and α is the Fröhlich coupling. The model leaves out short-range forces, which can trap a carrier whatever its α.", "Here k is in the reciprocal vectors of the cell that is given.", "The remaining notes are on the crystal's structure and ground state.", "The gap of a halide in r²SCAN+rVV10 is typically 25 to 35% too narrow, by our tests."], "caution": "Some of these results are doubtful; see the notes after them.", "values": {"electron_frohlich_coupling": null, "electron_polaron_binding_meV": null, "electron_polaron_mass_m_e": null, "hole_frohlich_coupling": null, "hole_polaron_binding_meV": null, "hole_polaron_mass_m_e": null, "mean_longitudinal_polar_phonon_meV": null}, "structure": {"cell": {"a": 7.605, "b": 8.495, "c": 13.577, "beta": 123.12}, "sites": [["Ga", "4e", 0.1254, 0.0987, 0.0593], ["Ga", "4e", 0.2511, 0.6277, 0.2939], ["I", "4e", 0.0604, 0.6629, 0.9146], ["I", "4e", 0.3134, 0.2026, 0.9575], ["I", "4e", 0.4145, 0.5132, 0.7639]], "relaxed_in": "r²SCAN+rVV10", "starting_structure": "a measured one from the Crystallography Open Database"}, "ground_state": {"method": "r²SCAN+rVV10", "program": "dft", "energy_above_hull_meV_per_atom": 9, "magnetic_order": "none"}, "notes_on_the_results": {"notes": ["A polar vibration is so soft that the coupling depends on small errors in the forces. The lowest polar one lies at 19 cm⁻¹, and its kinetic energy is 56% I and 44% Ga. Adding (2.5 meV)² to the square of each vibration's energy changes the coupling by more than our limit of 8%.", "ε∞ is 5.47 and ε₀ is 22.7, and 1/ε∞ − 1/ε₀, as a mean over directions, is 0.138. The longitudinal polar modes that screen most lie between 6 and 26 meV. One mean stands for them only roughly. Of all this, only ε∞ counts as a value.", "Electrons, at the zone-boundary point k = (0, 0.5, 0.5): the conductivity mass is 0.98, and α uses ⟨√m⟩² = 1.1, over 2 bands. Summed over the polar modes, α is 5.33, and with a mean phonon of 11 meV the length √(ħ/2mω) is 18.4 Å. The polaron is bound by 60.9 meV, and its mass is 5.6. With the band's anisotropy, the coupling is taken to add to the polaron's mass as α = 5.72 would in a round band. The bands' mixing, which is left out, would make the polaron heavier. By direction and band, the masses run from about 0.67 to 3.2 or more, so one mass stands for them only roughly. The polaron's mass is unsure, since at so strong a coupling it rises steeply with any error in α, and the carrier may trap itself. None of these numbers for the electrons counts as a value, since they rest on that soft vibration, and since in r²SCAN+rVV10 another valley at a point near k = (0.5, 0.35, 0), or a flat stretch of the band, lies within 0.05 eV of their edge, and the model leaves that out.", "Holes, at a point near k = (0, 0.25, 0): the conductivity mass is 0.80, and α uses ⟨√m⟩² = 0.91. Summed over the polar modes, α is 4.81, and with a mean phonon of 11 meV the length √(ħ/2mω) is 19.9 Å. The polaron is bound by 54.9 meV, and its mass is 4.3. With the band's anisotropy, the coupling is taken to add to the polaron's mass as α = 5.59 would in a round band. By direction and band, the masses run from about 0.58 to 2.9 or more, so one mass stands for them only roughly. The polaron's mass is unsure, since at so strong a coupling it rises steeply with any error in α, and the carrier may trap itself. None of these numbers for the holes counts as a value, since they rest on that soft vibration.", "The lowest vibration at Γ, at 19 cm⁻¹, is too near zero to tell whether the crystal would distort."]}, "run_times": {"this_property": ["r²SCAN+rVV10 finite-difference Γ-point phonons with their ground state (20 atoms, 24 k-points): 5.9 min on 16 vCPUs (Intel Xeon).", "r²SCAN DFPT permittivity and Born charges with their ground state (20 atoms, 24 k-points, further k-points of its own for the field's response): 66 s on 16 vCPUs (Intel Xeon).", "r²SCAN+rVV10 single point with band energies, 4 runs (20 atoms, 18 k-points): from 14 s (bands at 20 k-points) to 67 s (bands at 196 k-points) on 16 vCPUs (Intel Xeon), summing to 2.5 min.", "r²SCAN+rVV10 single point with band energies (20 atoms, 18 k-points, bands at 1 k-point): 27 s on 4 vCPUs (Intel Xeon).", "Together these used 2.5 vCPU-hours."]}}